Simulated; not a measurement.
{"formula": "TiGeSi", "space_group": "C2/c", "property": "Bader charges", "method": {"name": "r²SCAN, with Bader's analysis of the density", "program": "our DFT code", "known_error": "In our tests on over 100 crystals, our DFT code's and VASP's mean charges of an element differed by 0.01 e in the median, and by about 0.3 e at most, in perchlorates, where our DFT code's match a calculation with all the electrons."}, "notes": ["A Bader charge is not an oxidation state: in a salt it's usually smaller, and in an alloy it also counts how the atoms share the space.", "Our own script averages the atoms' charges, and gives any maximum of the density on a bond between two like atoms of a non-metal or metalloid to those atoms.", "Electrons between the atoms, as in an electride, count as an atom's unless the density has a maximum there."], "values": {"mean_charges_e": {"Ti": 1.27, "Ge": -0.61, "Si": -0.65}, "mean_basin_volumes_Å3": {"Ti": 10.2, "Ge": 17.4, "Si": 17.2}}, "structure": {"cell": {"a": 4.901, "b": 8.438, "c": 4.963, "beta": 119.43}, "sites": [["Ti", "4e", 0, 0.1237, 0.25], ["Ge", "4e", 0, 0.7927, 0.25], ["Si", "4e", 0, 0.4634, 0.25]], "relaxed_in": "r²SCAN", "starting_structure": "an ordered model of a disordered alloy, made by putting other elements into a structure from the Materials Project or the Crystallography Open Database and relaxing it with the learned potential PET-OMat"}, "ground_state": {"method": "r²SCAN", "program": "our DFT code", "energy_above_hull_meV_per_atom": 96, "magnetic_order": "none"}, "notes_on_the_results": {"notes": ["The remaining notes are on the crystal's structure and ground state.", "Another structure of this formula, one from Alexandria in space group Cmcm, lies 40 meV per atom below the crystal."]}, "run_times": {"this_property": ["Our DFT code, r²SCAN single point with Bader charges (6 atoms, 10×10×10 k-mesh): 24 s on 4 vCPUs (AMD EPYC)."]}}